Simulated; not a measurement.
{"formula": "In2PoS2", "space_group": "I4_1md", "property": "spin–orbit splittings at the band edges", "method": {"name": "r²SCAN with spin–orbit coupling", "program": "dft", "known_error": "In our tests on 11 semiconductors with no atom heavier than tellurium, r²SCAN's split-off energies were typically 5% under the measured ones (in Carrier and Wei, arXiv:cond-mat/0403409), while its gaps are usually too narrow, and its spin splittings have had only one test against measurement (Sakano et al., arXiv:1205.3005)."}, "notes": ["The bands, and so the gap, were made self-consistent with spin–orbit coupling, with no atom moved.", "Coordinates of k are in the reciprocal axes of the conventional cell.", "The remaining notes are on the crystal's structure and ground state.", "Nearly all the compounds of Po from which the hull is built are copies of like elements' compounds, so a missing competing phase is likelier than usual.", "Without spin–orbit coupling, the gap in r²SCAN+rVV10 of a compound of Pb, Bi or Po can be far wider than the real one, as it is in PbTe and Bi₂Te₃.", "With spin–orbit coupling a gap in r²SCAN+rVV10 is usually too narrow, so it needn't be nearer the real one than the gap without."], "caution": "Some of these results are doubtful; see the notes after them.", "values": {"r²SCAN_gap_without_the_coupling_eV": 1.7, "r²SCAN_gap_with_the_coupling_eV": 1.36, "valence_top_at": "near k = (0.01, 0, 0)", "conduction_bottom_at": "near k = (0.05, 0.05, 0)", "valence_spin_splitting_meV": 4, "valence_spin_splitting_coefficient_α_eV_Å": 0.2, "conduction_spin_splitting_meV": 230, "conduction_spin_splitting_coefficient_α_eV_Å": 2.0}, "structure": {"cell": {"a": 7.611, "c": 10.77}, "sites": [["In", "8b", 0, 0.2272, 0], ["Po", "4a", 0, 0, 0.5728], ["S", "8b", 0, 0.2576, 0.2288]], "relaxed_in": "r²SCAN+rVV10", "starting_structure": "a guess, made by putting other elements into another crystal's structure, with its cell estimated from like compounds, by learned potentials and a fit to DFT's volumes"}, "ground_state": {"method": "r²SCAN+rVV10", "program": "dft", "energy_above_hull_meV_per_atom": 24, "magnetic_order": "none"}, "notes_on_the_results": {"notes": ["Without the coupling, the valence edge at Γ has three levels within 641 meV. With it, the second pair of levels there lies 386 meV lower than the first, and the third 1.28 eV lower. The closest fit to one threefold level has a split-off energy of 925 meV. That doesn't count as a value, since levels so far apart may be unrelated, and fit by chance.", "Without the coupling, the conduction edge isn't a threefold level that lies clear of the other bands, so it gets no split-off energy.", "Spins at the valence edge: the band's two branches lie 3.5 meV apart. The edge lies 0.009 Å⁻¹ from Γ, where time reversal makes them meet, and 1.0 meV higher than the band there. Near Γ they part by 2αk, with a linear coefficient α of 0.20 eV Å across [0 0 1] and next to nothing along it. The two branches carry next to no spin. What they have is about 1% of a full spin, and its share on one axis, 50%, doesn't count.", "Spins at the conduction edge: the band's two branches lie 231 meV apart. The edge lies 0.061 Å⁻¹ from Γ, where time reversal makes them meet, and 60 meV lower than the band there. Near Γ they part by 2αk, with a linear coefficient α of 2.01 eV Å across [0 0 1] and next to nothing along it. The spins circle round the point at right angles to k, in Rashba's pattern. Their component along any one axis makes up at most 50% of their squared length, with each direction of k weighted by its splitting squared. Rashba's pattern makes up 100% of the spins' squared length, with the same weights."]}, "run_times": {"this_property": ["r²SCAN single point, 2 runs (10 atoms): 5 s (3×3×3 k-mesh) and 21 s (5×5×5 k-mesh) on 4 vCPUs.", "r²SCAN single point with band energies, 2 runs (10 atoms, 3×3×3 k-mesh): 12 s (bands at 3 k-points) and 34 s (bands at 42 k-points) on 4 vCPUs (Intel Xeon).", "r²SCAN+SOC single point with band energies (10 atoms, 3×3×3 k-mesh, with a search for the band edges over many further k-points): 82 s on 16 vCPUs (AMD EPYC).", "Together these used 27 vCPU-minutes."]}}